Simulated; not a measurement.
{"formula": "Sc6Ni2Te", "space_group": "Immm", "property": "a calculation that gave no result", "of": {"calculation": "magnetocrystalline anisotropy", "settings": {"functional": "r2SCAN", "self-consistent": false}}, "method": {"name": "magnetocrystalline anisotropy, for the crystal as relaxed in r²SCAN", "program": "dft"}, "caution": "The crystal's structure or ground state is in some doubt; see the notes after the results.", "structure": {"cell": {"a": 8.686, "b": 9.092, "c": 9.503}, "sites": [["Sc", "8l", 0, 0.2834, 0.2229], ["Sc", "8m", 0.1939, 0, 0.1743], ["Sc", "8n", 0.3003, 0.3193, 0], ["Ni", "4g", 0, 0.1411, 0], ["Ni", "4i", 0, 0, 0.3696], ["Te", "2b", 0, 0.5, 0.5], ["Te", "2d", 0.5, 0, 0.5]], "relaxed_in": "r²SCAN", "starting_structure": "a calculated one from the Alexandria database"}, "ground_state": {"method": "r²SCAN", "program": "dft", "energy_above_hull_meV_per_atom": 87, "magnetic_order": "ferromagnetic", "kind_of_order_is_decided_in_this_method": false}, "notes_on_the_results": {"notes": ["The anisotropy is not settled, since the spins' response to spin–orbit coupling could not be solved.", "The remaining notes are on the crystal's structure and ground state.", "The magnetic order is undecided, since the lowest states are too close to rank with confidence. DFT often gives a metal weak moments that the real one lacks, so this one's may not be real."]}, "run_times": {"this_calculation": ["r²SCAN single point with force-theorem magnetic anisotropy, stopped by an error (18 atoms, 108 k-points, spin-polarised): 2.4 min on 16 vCPUs (Intel Xeon)."]}}